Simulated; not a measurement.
{"formula": "CsRh(SeO4)2", "space_group": "P-3", "property": "orbital make-up of the electronic states", "method": {"name": "r²SCAN, with Löwdin's projections of the states", "program": "our DFT code", "known_error": "In our tests on 61 crystals, our DFT code and VASP agreed within 0.05 eV on a centre and 1 point on a share nine times in ten, but another choice of orbitals often changes a share by 10 to 60% of itself, and typically moves a centre by 0.1 eV, or by 0.3 for an early metal's d and 0.7 for a metal's p."}, "notes": ["Our DFT code projects the states on free atoms' orbitals, made orthogonal by Löwdin's method, and our own script averages over energy, so counts and shares are approximate.", "A shell's centre is the mean energy of the middle 80% of its filled states, over all its element's atoms, and its marks are the means around their 10% and 90% points. Its count includes its share of the bonds, so a formally empty shell has one too.", "What a shell has below the lowest energy that is counted, as in the 2s bands of N, O and F, is left out, so its count can be short.", "Energies are from the valence-band top, and states are counted down to −12 eV, or −17 for Cs 5p. A shell may have gaps between its marks, so its centre is a mean and needn't be a level. Weight in a distant band can pull a mark far out, and the centre too.", "The shares of the highest filled and the lowest empty state are means over any states that are degenerate with them. Those within 0.3 eV can differ, since a flatter band nearby can outweigh that state.", "The rest of the states lies in shells that aren't named, such as most elements' outer s, or in no orbital, as between the atoms. Most metals' empty p shells aren't projected on, so their neighbours' counts and shares take in part of that weight.", "The empty d shell of Cs isn't projected on, so the other atoms' shares take in part of that weight.", "These states are calculated without spin–orbit coupling, which would split Cs 5p and Se 4p.", "The remaining notes are on the crystal's structure and ground state.", "In our tests on compounds of Rh, Ir, Pd, Pt or Au with oxygen or a halogen, the gap in r²SCAN was typically 30 to 50% narrower than HSE06's, which may itself be too wide."], "structure": {"cell": {"a": 4.953, "c": 9.198}, "sites": [["Cs", "1a", 0, 0, 0], ["Rh", "1b", 0, 0, 0.5], ["Se", "2d", "1/3", "2/3", 0.3132], ["O", "2d", "1/3", "2/3", 0.1369], ["O", "6g", 0.0206, 0.3353, 0.3674]], "relaxed_in": "r²SCAN", "starting_structure": "a calculated one, made by putting other elements into a structure from the Materials Project or the Crystallography Open Database and relaxing it with the learned potential PET-OMat"}, "values": {"filled_shells": {"Cs 5p": {"electrons_per_atom": 6.0, "centre_eV": -6.61, "lower_mark_eV": -7.0, "upper_mark_eV": -5.6}, "Rh 4d": {"electrons_per_atom": 7.2, "centre_eV": -2.06, "lower_mark_eV": -6.4, "upper_mark_eV": -0.1}, "Se 4p": {"electrons_per_atom": 1.4, "centre_eV": -6.71, "lower_mark_eV": -7.9, "upper_mark_eV": -3.5}, "O 2p": {"electrons_per_atom": 4.8, "centre_eV": -3.73, "lower_mark_eV": -7.6, "upper_mark_eV": -1.7}}, "shares_within_0.3_eV_of_the_valence_band_top_percent": {"Rh 4d": 62, "O 2p": 36, "Se 4p": 1, "the rest": 2}, "shares_within_0.3_eV_of_the_conduction_band_bottom_percent": {"Rh 4d": 52, "O 2p": 30, "Se 4p": 3, "the rest": 14}, "shares_of_the_highest_filled_state_percent": {"Rh 4d": 60, "O 2p": 38, "Se 4p": 1, "the rest": 2}, "shares_of_the_lowest_empty_state_percent": {"Rh 4d": 49, "O 2p": 30, "Se 4p": 3, "the rest": 18}}, "ground_state": {"method": "r²SCAN", "program": "our DFT code", "energy_above_hull_meV_per_atom": 0, "magnetic_order": "none"}, "notes_on_the_results": {"notes": ["The highest energy at which Cs 5p holds most of the states is −6.47 eV, with no empty range between that and the next filled states."]}, "run_times": {"this_property": ["Our DFT code, r²SCAN single point with density of states (12 atoms, 108 k-points, 1,014-point k-mesh for the density of states): 19 s on 16 vCPUs (Intel Xeon)."]}}